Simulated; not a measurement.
{"material": "Pd(111) on V-ended SrVO₃(001) (cubic perovskite structure)", "family": "metal films on metallic oxides", "design": {"metal": "Pd(111)", "substrate": "SrVO3(001):V"}, "interface": "Pd(111) on V-ended SrVO₃(001) (cubic perovskite structure)", "metal_structure": "fcc", "model": "A clean film on a clean face, at 0 K. It is strained to a common cell with at least six of its atoms to a layer, and never to a smaller one or a multiple of that, even where the two lattices match, so it usually meets the face at many different sites. The work of adhesion is the work to part them, or twice the metal's surface energy if that is less. The contact angle follows from it by the Young–Dupré equation.", "method": "r²SCAN+rVV10 with PAW at 450 eV, in the DFT code. The learned potential PET-MAD searched for the face's reconstruction and the film's placing, and DFT relaxed the lowest that it found, with the ceramic's lower half held and the film's outer layers rigid. There is no dipole correction. Each material's crystal and surface energy, and an insulator's band edges, were calculated once beforehand, and aren't among this design's timed runs.", "check_against_measurements": {"summary": "No measurement of wetting was found for these crystals, so the values are unchecked. On insulating oxides and halides, the same method's changes were 0.73 J/m² off, against 0.84 for predicting none.", "properties": {}}, "warnings": ["This face's ending names its highest atoms, or an ionic crystal's highest cation, which needn't make up its whole outer plane."], "caution": "Some of these results are doubtful; see the notes after them.", "work_of_adhesion_J_per_m2": 1.51, "work_to_part_J_per_m2": 1.51, "work_to_part_before_sides_relax_J_per_m2": 1.72, "work_to_part_by_PET_MAD_J_per_m2": 1.03, "given_back_as_sides_relax_J_per_m2": {"film": 0.02, "ceramic": 0.19}, "contact_angle_degrees": 101, "metal_surface_energy_J_per_m2": 1.89, "ceramic_surface_energy_mean_of_both_faces_J_per_m2": 1.51, "first_layer_above_highest_ceramic_atom_angstrom": 2.29, "first_layer_to_nearest_ceramic_atom": {"Pd–Sr": {"least_angstrom": 4.3, "mean_angstrom": 4.51, "film_atoms": 12, "film_atoms_near_the_least": 10, "near_means_within_angstrom": 0.35}, "Pd–O": {"least_angstrom": 2.28, "mean_angstrom": 2.66, "film_atoms": 12, "film_atoms_near_the_least": 4, "near_means_within_angstrom": 0.35}, "Pd–V": {"least_angstrom": 2.47, "mean_angstrom": 2.84, "film_atoms": 12, "film_atoms_near_the_least": 8, "near_means_within_angstrom": 0.35}}, "in_the_top_angstrom_of_a_cell_of_the_bare_face": "2 O and 1 V", "area_angstrom2": 72.9, "film_principal_strains": [-0.019, -0.056], "angle_as_laid_between_film_shortest_in_plane_bond_and_face_shortest_repeat_degrees": 14.0, "k_mesh": [5, 2, 1], "crystals": ["SrVO₃ is indexed in Pm-3m, with a = 3.818 Å, as DFT relaxed it. It started from the Crystallography Open Database's entry 1512117, which PET-MAD relaxed first."], "structure_relaxed_by_PET_MAD": {"cell_angstrom": [[3.818, 3.818, 0.0], [-11.453, 7.636, 0.0], [0.0, 0.0, 29.932]], "elements": ["Sr", "Sr", "Sr", "Sr", "Sr", "O", "O", "O", "O", "O", "V", "V", "V", "V", "V", "O", "O", "O", "O", "O", "O", "O", "O", "O", "O", "Sr", "Sr", "Sr", "Sr", "Sr", "O", "O", "O", "O", "O", "V", "V", "V", "V", "V", "O", "O", "O", "O", "O", "O", "O", "O", "O", "O", "Sr", "Sr", "Sr", "Sr", "Sr", "O", "O", "O", "O", "O", "V", "V", "V", "V", "V", "O", "O", "O", "O", "O", "O", "O", "O", "O", "O", "Pd", "Pd", "Pd", "Pd", "Pd", "Pd", "Pd", "Pd", "Pd", "Pd", "Pd", "Pd", "Pd", "Pd", "Pd", "Pd", "Pd", "Pd", "Pd", "Pd", "Pd", "Pd", "Pd", "Pd", "Pd", "Pd", "Pd", "Pd", "Pd", "Pd", "Pd", "Pd", "Pd", "Pd", "Pd", "Pd", "Pd", "Pd", "Pd", "Pd", "Pd", "Pd", "Pd", "Pd", "Pd", "Pd", "Pd", "Pd"], "positions_angstrom": [[-7.636, 7.636, 5.658], [-3.818, 3.818, 5.658], [-3.818, 7.636, 5.658], [0.0, 0.0, 5.658], [0.0, 3.818, 5.658], [-5.726, 9.545, 5.5], [-1.909, 5.727, 5.5], [-5.726, 5.727, 5.5], [1.909, 1.909, 5.5], [-1.909, 1.909, 5.5], [-5.726, 9.545, 7.398], [-1.908, 5.727, 7.398], [-5.726, 5.727, 7.398], [-9.544, 9.545, 7.398], [-1.908, 1.909, 7.398], [-7.636, 9.545, 7.411], [-3.818, 5.727, 7.411], [-7.636, 5.727, 7.411], [0.0, 1.909, 7.411], [0.0, 5.727, 7.411], [-5.726, 7.636, 7.411], [-1.908, 3.818, 7.411], [-5.726, 3.818, 7.411], [-9.544, 7.636, 7.411], [1.909, 3.818, 7.411], [-7.636, 7.636, 9.326], [-3.818, 3.818, 9.326], [-3.818, 7.636, 9.326], [0.0, 0.0, 9.326], [0.0, 3.818, 9.326], [-5.727, 9.545, 9.326], [-1.909, 5.727, 9.326], [-5.727, 5.727, 9.326], [1.909, 1.909, 9.326], [-1.909, 1.909, 9.326], [-5.724, 9.552, 11.242], [-1.906, 5.727, 11.24], [-5.727, 5.733, 11.249], [1.913, 1.902, 11.252], [-1.916, 1.91, 11.247], [-7.633, 9.546, 11.238], [-3.813, 5.728, 11.244], [-7.633, 5.731, 11.238], [-0.002, 1.905, 11.261], [-0.001, 5.725, 11.216], [-5.724, 7.644, 11.248], [-1.909, 3.817, 11.228], [-5.724, 3.819, 11.245], [-9.542, 7.637, 11.219], [1.907, 3.814, 11.258], [-7.654, 7.626, 13.225], [-3.829, 3.798, 13.194], [-3.831, 7.623, 13.196], [-11.466, 7.616, 13.198], [-0.02, 3.805, 13.184], [-5.716, 9.608, 13.172], [-1.862, 5.707, 13.162], [-5.715, 5.745, 13.155], [1.938, 1.866, 13.174], [-1.962, 1.937, 13.166], [-5.811, 9.472, 15.08], [-1.965, 5.639, 15.064], [-5.775, 5.622, 15.057], [-9.66, 9.538, 15.082], [-1.946, 1.834, 15.066], [-7.592, 9.584, 15.126], [-3.78, 5.731, 15.001], [-7.555, 5.776, 15.057], [-0.018, 1.908, 14.982], [0.014, 5.708, 15.179], [-5.679, 7.705, 15.029], [-1.899, 3.826, 15.138], [-5.693, 3.848, 15.016], [-9.543, 7.691, 15.192], [1.891, 3.812, 14.988], [-2.98, 8.622, 17.552], [-9.988, 17.555, 17.54], [-5.502, 9.255, 17.574], [-1.075, 10.532, 17.452], [-11.894, 15.637, 17.564], [-8.694, 12.438, 17.49], [-4.242, 13.702, 17.405], [-3.605, 11.168, 17.596], [-11.26, 13.088, 17.428], [-6.793, 14.354, 17.488], [-6.144, 11.782, 17.421], [-9.345, 14.99, 17.422], [-2.503, 10.083, 19.874], [-13.323, 15.17, 19.884], [-5.058, 10.725, 19.884], [-4.42, 8.167, 19.879], [-11.415, 17.082, 19.864], [-8.234, 13.902, 19.822], [-7.593, 11.357, 19.797], [-3.151, 12.637, 19.872], [-10.77, 14.531, 19.826], [-10.143, 11.994, 19.822], [-5.687, 13.268, 19.794], [-8.865, 16.441, 19.824], [-2.041, 11.536, 22.186], [-1.405, 8.99, 22.186], [-4.586, 12.172, 22.186], [-3.95, 9.627, 22.186], [-3.314, 7.081, 22.186], [-7.768, 15.353, 22.186], [-7.131, 12.808, 22.186], [-6.495, 10.263, 22.186], [-10.313, 15.99, 22.186], [-9.677, 13.444, 22.186], [-9.04, 10.899, 22.186], [-12.222, 14.081, 22.186], [-2.889, 8.566, 24.432], [-9.889, 17.474, 24.432], [-5.435, 9.202, 24.432], [-0.98, 10.475, 24.432], [-11.798, 15.566, 24.432], [-8.616, 12.384, 24.432], [-4.162, 13.657, 24.432], [-3.526, 11.111, 24.432], [-11.161, 13.02, 24.432], [-6.707, 14.293, 24.432], [-6.071, 11.748, 24.432], [-9.252, 14.929, 24.432]]}, "structure_relaxed_by_DFT": {"cell_angstrom": [[3.818, 3.818, 0.0], [-11.453, 7.636, 0.0], [0.0, 0.0, 29.932]], "elements": ["Sr", "Sr", "Sr", "Sr", "Sr", "O", "O", "O", "O", "O", "V", "V", "V", "V", "V", "O", "O", "O", "O", "O", "O", "O", "O", "O", "O", "Sr", "Sr", "Sr", "Sr", "Sr", "O", "O", "O", "O", "O", "V", "V", "V", "V", "V", "O", "O", "O", "O", "O", "O", "O", "O", "O", "O", "Sr", "Sr", "Sr", "Sr", "Sr", "O", "O", "O", "O", "O", "V", "V", "V", "V", "V", "O", "O", "O", "O", "O", "O", "O", "O", "O", "O", "Pd", "Pd", "Pd", "Pd", "Pd", "Pd", "Pd", "Pd", "Pd", "Pd", "Pd", "Pd", "Pd", "Pd", "Pd", "Pd", "Pd", "Pd", "Pd", "Pd", "Pd", "Pd", "Pd", "Pd", "Pd", "Pd", "Pd", "Pd", "Pd", "Pd", "Pd", "Pd", "Pd", "Pd", "Pd", "Pd", "Pd", "Pd", "Pd", "Pd", "Pd", "Pd", "Pd", "Pd", "Pd", "Pd", "Pd", "Pd"], "positions_angstrom": [[-7.636, 7.636, 5.658], [-3.818, 3.818, 5.658], [-3.818, 7.636, 5.658], [0.0, 0.0, 5.658], [0.0, 3.818, 5.658], [-5.726, 9.545, 5.5], [-1.909, 5.727, 5.5], [-5.726, 5.727, 5.5], [1.909, 1.909, 5.5], [-1.909, 1.909, 5.5], [-5.726, 9.545, 7.398], [-1.908, 5.727, 7.398], [-5.726, 5.727, 7.398], [-9.544, 9.545, 7.398], [-1.908, 1.909, 7.398], [-7.636, 9.545, 7.411], [-3.818, 5.727, 7.411], [-7.636, 5.727, 7.411], [0.0, 1.909, 7.411], [0.0, 5.727, 7.411], [-5.726, 7.636, 7.411], [-1.908, 3.818, 7.411], [-5.726, 3.818, 7.411], [-9.544, 7.636, 7.411], [1.909, 3.818, 7.411], [-7.636, 7.636, 9.326], [-3.818, 3.818, 9.326], [-3.818, 7.636, 9.326], [0.0, 0.0, 9.326], [0.0, 3.818, 9.326], [-5.727, 9.545, 9.326], [-1.909, 5.727, 9.326], [-5.727, 5.727, 9.326], [1.909, 1.909, 9.326], [-1.909, 1.909, 9.326], [-5.723, 9.551, 11.228], [-1.909, 5.725, 11.224], [-5.73, 5.732, 11.226], [1.915, 1.902, 11.234], [-1.911, 1.905, 11.231], [-7.631, 9.547, 11.236], [-3.816, 5.726, 11.236], [-7.633, 5.73, 11.225], [-0.001, 1.904, 11.255], [0.001, 5.722, 11.216], [-5.724, 7.644, 11.24], [-1.91, 3.814, 11.224], [-5.726, 3.817, 11.237], [-9.541, 7.639, 11.217], [1.907, 3.814, 11.252], [-7.658, 7.621, 13.223], [-3.826, 3.79, 13.166], [-3.835, 7.622, 13.175], [-11.458, 7.613, 13.197], [-0.014, 3.802, 13.169], [-5.699, 9.609, 13.151], [-1.871, 5.704, 13.139], [-5.723, 5.748, 13.136], [1.942, 1.88, 13.168], [-1.949, 1.933, 13.162], [-5.794, 9.456, 15.039], [-1.956, 5.644, 15.01], [-5.75, 5.603, 14.998], [-9.654, 9.547, 15.046], [-1.948, 1.854, 15.038], [-7.58, 9.561, 15.074], [-3.811, 5.706, 14.957], [-7.552, 5.752, 15.038], [-0.015, 1.904, 14.974], [-0.018, 5.686, 15.099], [-5.68, 7.692, 14.99], [-1.94, 3.815, 15.078], [-5.719, 3.826, 14.968], [-9.545, 7.682, 15.128], [1.88, 3.809, 14.983], [-3.011, 8.667, 17.479], [-10.019, 17.594, 17.444], [-5.539, 9.292, 17.49], [-1.11, 10.575, 17.396], [-11.926, 15.677, 17.472], [-8.719, 12.467, 17.44], [-4.283, 13.731, 17.345], [-3.637, 11.201, 17.512], [-11.283, 13.117, 17.358], [-6.821, 14.382, 17.428], [-6.176, 11.823, 17.337], [-9.374, 15.021, 17.365], [-2.509, 10.084, 19.797], [-13.327, 15.171, 19.799], [-5.064, 10.728, 19.804], [-4.423, 8.166, 19.791], [-11.421, 17.08, 19.781], [-8.242, 13.905, 19.762], [-7.601, 11.356, 19.722], [-3.159, 12.636, 19.795], [-10.78, 14.531, 19.744], [-10.153, 11.993, 19.76], [-5.697, 13.265, 19.724], [-8.871, 16.44, 19.737], [-2.038, 11.519, 22.104], [-1.402, 8.974, 22.104], [-4.584, 12.156, 22.104], [-3.947, 9.61, 22.104], [-3.311, 7.065, 22.104], [-7.765, 15.337, 22.104], [-7.129, 12.792, 22.104], [-6.492, 10.247, 22.104], [-10.31, 15.973, 22.104], [-9.674, 13.428, 22.104], [-9.038, 10.883, 22.104], [-12.219, 14.064, 22.104], [-2.887, 8.55, 24.35], [-9.886, 17.458, 24.35], [-5.432, 9.186, 24.35], [-0.978, 10.459, 24.35], [-11.795, 15.549, 24.35], [-8.614, 12.368, 24.35], [-4.159, 13.64, 24.35], [-3.523, 11.095, 24.35], [-11.159, 13.004, 24.35], [-6.705, 14.276, 24.35], [-6.068, 11.731, 24.35], [-9.25, 14.913, 24.35]]}, "notes_on_the_results": {"known_limit": "The work to part is the strained film's, while the metal's surface energy is the unstrained one. The contact angle, the cap on the work of adhesion and any interface energy therefore mix the two, and may be biased where the strain changes the film's area by over 5%, as it does in this cell. The size of that bias wasn't calculated. There is no Hubbard U, and no spin unless the metal is a magnet, so the oxide's metal ions at the cut face may be poorly described. "}, "run_times": ["search of a film's placings with PET-MAD (123 atoms): 137 s on 16 vCPUs (AMD EPYC).", "r²SCAN+rVV10 relaxation of a slab, 5 runs (48 to 123 atoms): 102 to 1,517 s each on 16 vCPUs (AMD EPYC)."]}